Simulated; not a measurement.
{"formula": "La2NiRhO6", "space_group": "P2_1/c", "property": "Bader charges", "method": {"name": "r²SCAN+U (U = 2.4 eV on Ni), with Bader's analysis of the density", "program": "our DFT code", "known_error": "In our tests on over 100 crystals, our DFT code's and VASP's mean charges of an element differed by 0.01 e in the median, and by about 0.3 e at most, in perchlorates, where our DFT code's match a calculation with all the electrons."}, "notes": ["A Bader charge is not an oxidation state: in a salt it's usually smaller, and in an alloy it also counts how the atoms share the space.", "Our own script averages the atoms' charges, and gives any maximum of the density on a bond between two like atoms of a non-metal or metalloid to those atoms.", "The remaining notes are on the crystal's structure and ground state.", "r²SCAN+U can choose the wrong magnetic order, or give one to a crystal that really has none."], "caution": "The crystal's structure or ground state is in some doubt; see the notes after the results.", "values": {"mean_charges_e": {"La": 2.16, "Ni": 1.34, "Rh": 1.55, "O": -1.2}, "mean_basin_volumes_Å3": {"La": 17.4, "Ni": 8.3, "Rh": 10.6, "O": 11.5}}, "structure": {"cell": {"a": 5.567, "b": 5.636, "c": 9.562, "beta": 125.03}, "sites": [["La", "4e", 0.2377, 0.0455, 0.7484], ["Ni", "2a", 0, 0, 0], ["Rh", "2d", 0.5, 0, 0.5], ["O", "4e", 0.1604, 0.2076, 0.4531], ["O", "4e", 0.2576, 0.7134, 0.4587], ["O", "4e", 0.3353, 0.0164, 0.2533]], "relaxed_in": "r²SCAN+U (U = 2.4 eV on Ni)", "starting_structure": "a calculated one from the Materials Project"}, "ground_state": {"method": "r²SCAN+U", "program": "our DFT code", "energy_above_hull_meV_per_atom": 0, "magnetic_order": "antiferromagnetic"}, "notes_on_the_results": {"notes": ["The remaining notes are on the crystal's structure and ground state.", "In its magnetic order, a distortion shifts atoms by up to 0.02 Å, which is averaged out in the structure that is given.", "The crystal has moments on Rh, which has no U, and in our tests on such compounds so narrow a gap in r²SCAN+U was typically a seventh of HSE06's.", "The ground state leaves out spin–orbit coupling, which is strong on Rh, and can change or remove the moments, and with them the order and any gap."]}, "run_times": {"this_property": ["Our DFT code, r²SCAN+U single point with Bader charges (40 atoms, 80 k-points, spin-polarised): 3.7 min on 16 vCPUs (AMD EPYC)."]}}